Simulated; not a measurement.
{"formula": "HfTi4Te8", "space_group": "C2", "property": "orbital make-up of the electronic states", "method": {"name": "r²SCAN+rVV10, with Löwdin's projections of the states", "program": "our DFT code", "known_error": "In our tests on 61 crystals, our DFT code and VASP agreed within 0.05 eV on a centre and 1 point on a share nine times in ten, but another choice of orbitals often changes a share by 10 to 60% of itself, and typically moves a centre by 0.1 eV, or by 0.3 for an early metal's d and 0.7 for a metal's p."}, "notes": ["Our DFT code projects the states on free atoms' orbitals, made orthogonal by Löwdin's method, and our own script averages over energy, so counts and shares are approximate.", "A shell's centre is the mean energy of the middle 80% of its filled states, over all its element's atoms, and its marks are the means around their 10% and 90% points. Its count includes its share of the bonds, so a formally empty shell has one too.", "Energies are from the Fermi level, and states are counted down to −17 eV. A shell may have gaps between its marks, so its centre is a mean and needn't be a level. Weight in a distant band can pull a mark far out, and the centre too.", "Densities of states are of both spins, and are converged to about 5%, except beside narrow peaks and in dips. Those at the Fermi level are averaged over about 0.1 eV, so beside a steep edge they take in its tail.", "The rest of the states lies in shells that aren't named, such as most elements' outer s, or in no orbital, as between the atoms. Most metals' empty p shells aren't projected on, so their neighbours' counts and shares take in part of that weight.", "These states are calculated without spin–orbit coupling, which would split Hf 5d and Te 5p.", "The remaining notes are on the crystal's structure and ground state.", "r²SCAN+rVV10 can give a metal moments that are too large, or that the real one lacks, and can choose the wrong order."], "caution": "The crystal's structure or ground state is in some doubt; see the notes after the results.", "values": {"filled_shells": {"Hf 5d": {"electrons_per_atom": 2.9, "centre_eV": null, "lower_mark_eV": null, "upper_mark_eV": -1.1}, "Ti 3d": {"electrons_per_atom": 2.8, "centre_eV": -2.17, "lower_mark_eV": -5.5, "upper_mark_eV": -0.3}, "Te 5s": {"electrons_per_atom": 1.8, "centre_eV": -11.64, "lower_mark_eV": -12.5, "upper_mark_eV": -9.4}, "Te 5p": {"electrons_per_atom": 4.5, "centre_eV": -3.26, "lower_mark_eV": -5.1, "upper_mark_eV": -1.5}}, "states_at_the_fermi_level_per_eV_per_atom": 0.49, "mean_states_per_eV_per_atom_in_ranges_from_the_fermi_level": {"−1.5 to 0 eV": 0.39, "−0.3 to 0 eV": 0.36, "0 to 0.3 eV": 0.54, "0 to 1.5 eV": 1.06}, "shares_at_the_fermi_level_percent": {"Ti 3d": 76, "Te 5p": 10, "Hf 5d": 9, "Te 5s": 1, "the rest": 4}, "states_at_the_fermi_level_per_eV_per_atom_of_its_element": {"Hf 5d": 0.54, "Ti 3d": 1.21, "Te 5s": 0.005, "Te 5p": 0.08}}, "structure": {"cell": {"a": 13.511, "b": 7.827, "c": 8.058, "beta": 124.33}, "sites": [["Hf", "2a", 0, 0, 0], ["Ti", "2b", 0, 0.5135, 0.5], ["Ti", "2b", 0, 0.9552, 0.5], ["Ti", "4c", 0.2413, 0.7147, 0.5015], ["Te", "4c", 0.0035, 0.2316, 0.2695], ["Te", "4c", 0.0086, 0.7247, 0.7718], ["Te", "4c", 0.2465, 0.4642, 0.7499], ["Te", "4c", 0.2494, 0.9704, 0.7449]], "relaxed_in": "r²SCAN+rVV10", "starting_structure": "a calculated one from the Alexandria database"}, "ground_state": {"method": "r²SCAN+rVV10", "program": "our DFT code", "energy_above_hull_meV_per_atom": 77, "magnetic_order": "ferromagnetic", "kind_of_order_is_decided_in_this_method": false}, "notes_on_the_results": {"notes": ["Part of Hf 5d lies far down, among the s bands, which pull its lower mark down to −9.2 eV, and can pull its centre too, which comes out at −3.75 eV, so neither is given as a value.", "Within 1.5 eV of the Fermi level the density of states, per eV and atom and averaged over about 0.1 eV, is highest (1.43) at +1.25 eV. Within 1.5 eV of the Fermi level it is lowest (0.29) at −0.20 eV.", "The remaining notes are on the crystal's structure and ground state.", "The crystal's relaxation began in space group R-3m with 13 atoms in the primitive cell, and didn't keep that symmetry.", "The magnetic order is undecided, since the lowest states are too close to rank with confidence."]}, "run_times": {"this_property": ["Our DFT code, r²SCAN+rVV10 single point with density of states (26 atoms, 100 k-points, 432-point k-mesh for the density of states, spin-polarised): 34 min on 16 vCPUs (Intel Xeon)."]}}